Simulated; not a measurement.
{"formula": "Tl2AgCuF8", "space_group": "P-1", "property": "band gap", "method": {"name": "HSE06, without phonons or spin–orbit coupling", "program": "dft", "known_error": "In our tests HSE06 left no gap in two magnets that are measured to have one of about 1 eV or more."}, "notes": ["The calculation keeps the crystal's symmetry, so it could miss a gap that needs orbitals or charges to order, or atoms to pair.", "The remaining notes are on the crystal's structure and ground state.", "Without a U, r²SCAN can turn an insulating oxide or halide with moments into a metal.", "r²SCAN can give a metal moments that are too large, or that the real one lacks, and can choose the wrong order."], "caution": "The crystal's structure or ground state is in some doubt; see the notes after the results.", "structure": {"cell": {"a": 4.192, "b": 5.426, "c": 7.575, "alpha": 87.64, "beta": 88.08, "gamma": 86.74}, "sites": [["Tl", "2i", 0.4325, 0.495, 0.2516], ["Ag", "1a", 0, 0, 0], ["Cu", "1b", 0, 0, 0.5], ["F", "2i", 0.0829, 0.3478, 0.7461], ["F", "2i", 0.1437, 0.147, 0.2872], ["F", "2i", 0.3542, 0.747, 0.4999], ["F", "2i", 0.438, 0.7341, 0.9885]], "relaxed_in": "r²SCAN", "starting_structure": "a calculated one from the Alexandria database"}, "values": {"band_gap_eV": 0.0, "sizes_of_the_largest_moments_within_atomic_spheres_μB": {"Cu": 0.8}}, "ground_state": {"method": "r²SCAN", "program": "dft", "energy_above_hull_meV_per_atom": 70, "band_gap_eV": 0.0, "band_gap_with_spin_orbit_eV": 0.0, "magnetic_order": "antiferromagnetic", "kind_of_order_is_decided_in_this_method": false}, "notes_on_the_results": {"notes": ["The remaining notes are on the crystal's structure and ground state.", "The magnetic order is undecided, since the lowest states are too close to rank with confidence."]}, "run_times": {"this_property": ["HSE06 single point with band energies, 2 runs (24 atoms, 48 k-points, bands at 10 k-points, spin-polarised): 2.4 to 3.3 min each on 32 vCPUs (Intel Xeon).", "PBEsol+U single point, 2 runs (24 atoms, 12 k-points, spin-polarised): 24 to 33 s each on 4 vCPUs (Intel Xeon).", "PBEsol+U search for the lowest filling of the orbitals (24 atoms, 12 k-points, spin-polarised, light settings): 42 s on 4 vCPUs (Intel Xeon).", "Together these used 3.1 vCPU-hours."]}}